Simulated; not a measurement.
{"layers_of": "CH2CHCH2", "formula": "C3H5", "series": "Only the coverage changes.", "face": "Ir(211)", "about": "Part of a network of reactions for the thermal atomic layer deposition of Ir on itself. The slab was cut from the crystal at rev-vdW-DF2's lattice (a = 3.859 Å), and is 8.5 Å thick, with its lowest 50% of atoms held. It has (111) terraces three atoms wide, between (100) steps. In rev-vdW-DF2's tests of this slab with Cl, CO and an adatom, a finer k-mesh than the energies' moved an energy of adsorption by up to 0.008 eV (0.4%), a wider cell (where the site was the same) by 0.009 eV (0.5%), and more held layers by 0.02 eV (1.2%), where the percentages are of those energies' mean size.", "method": "Plane-wave PAW DFT in our DFT code. rev-vdW-DF2 made the structures and vibrations, from starts that learned potentials proposed, and r²SCAN+rVV10, optB88-vdW and RPBE are single points on those structures. optB88-vdW is close kin to rev-vdW-DF2, so their agreement shows little. RPBE has no dispersion, so it binds large fragments too weakly, to the slab and to each other. A star marks what is adsorbed. Energies are electronic, with no zero-point energy unless they say so. PET-MAD ran with D3 dispersion. The slab is Ir72, with its lowest 36 atoms held, in a cell of 1.09 nm² by 27.5 Å, with a dipole correction. Its k-mesh is 2×2 shifted for structures and 3×3 shifted for energies, which are extrapolated from a Gaussian smearing of 0.2 eV. Each energy had a search for lower electronic states. rev-vdW-DF2's also tested for a magnet, and the other methods have spin only where it found one. Each layer is the lowest that was found with every copy whole and touching the slab, and with no atom of the slab over about 1.8 Å from its site. It has to repeat with the cell, so an order that doesn't fit is missed. Copies may not come within bonding distance, of about 1.25 single bonds, except by metal, Si or B atoms, or as bare P. Nothing here tests a layer against breaking up, or against a compound of the film.", "known_errors": ["Against 9 binding energies of H, O and small molecules on Ru, Rh and Ir, derived from measurements, the mean absolute error was 0.33 eV (29% of the mean size) in rev-vdW-DF2, 0.49 (43%) in r²SCAN+rVV10, 0.33 (29%) in optB88-vdW and 0.29 (25%) in RPBE. In rev-vdW-DF2, all of them were too strong. RPBE's error is mostly that of NH₃ and two alkanes, which it binds too weakly or not at all. In rev-vdW-DF2, 7 differences between them of over 0.2 eV (0.61 on average) were 25% off, and 100% had the right sign. So rev-vdW-DF2 missed our pass mark (0.2 eV and 25%, with differences under 50% off and 85% right in sign). Trends between faces are barely tested. No measured case had a halogen, a precursor or a large ligand, or was on Mo or a compound.", "Against the 7 densest layers seen in vacuum on Ru and Rh, the mean absolute error was 0.10 of a layer (17% of the mean size) in rev-vdW-DF2, 0.14 (23%) in r²SCAN+rVV10, 0.10 (17%) in optB88-vdW and 0.08 (14%) in RPBE. Ours end where one more molecule binds by under 30 kT, partly at assumed temperatures, and Cl's and Br's were 56% and 31% too dense in rev-vdW-DF2, though slow sticking may limit the measured ones. Against 2 measured falls of binding with coverage on Ru, the mean absolute error was 0.18 eV (41% of the mean size) in rev-vdW-DF2, 0.15 (34%) in r²SCAN+rVV10, 0.18 (40%) in optB88-vdW and 0.07 (16%) in RPBE. So rev-vdW-DF2 met our pass mark (20% in the layers, and 0.2 eV and 50% in the falls). No measured case was of a large ligand, or on Mo or a compound.", "For 42 random fragments and faces, a search twice as long from another seed differed by 0.010 eV a copy on average over 216 counts (4% of their mean change with coverage), and 0.24 at worst, where no atom of the slab had moved by over 0.8 Å. Where one had, it was 0.037 eV a copy on average over 69 counts (11% of their mean change with coverage), and 0.23 at worst.", "In 54 random cases with no spin in the narrower cells, VASP's r²SCAN+rVV10 gave the changes in a copy's mean energy with coverage within 0.011 eV of this program's on average (2.4% of their mean size), and 0.05 eV at worst."], "search": "At each count the learned potential PET-MAD began 64 to 112 relaxations, of ordered and random arrangements and of changes to the lowest. Another learned potential also ranked the lowest, with short anneals. DFT relaxed up to 4 of each count, and a lower one may exist.", "reaction": "3 CH4(g) → CH2CHCH2* + 3.5 H2(g)", "how_to_read": "A further copy's energy is the mean for those added since the row before. Structures have z from the clean slab's highest atom, and leave out H. Distances between copies leave out H.", "clean_face_in_rev-vdW-DF2": {"sides_Å": [[10.57, 0.0], [-2.11, 10.35]], "repeats_of_its_smallest_cell": 6, "work_function_eV": 5.53, "highest_atoms_Å": "Ir 5.99 0.87 -2.24; Ir 5.99 9.50 -2.24; Ir 3.88 2.59 -2.25; Ir 8.11 7.77 -2.24; Ir -0.35 6.05 -2.25; Ir 1.77 4.32 -2.24; Ir 0.00 8.63 -1.35; Ir 2.11 6.90 -1.35; Ir 0.00 0.00 -1.35; Ir 4.23 5.18 -1.35; Ir 6.34 3.45 -1.35; Ir 8.45 1.72 -1.35; Ir 2.45 9.48 -0.72; Ir 4.57 7.75 -0.72; Ir 2.45 0.85 -0.72; Ir 6.68 6.03 -0.72; Ir 8.79 4.30 -0.72; Ir 0.34 2.57 -0.72; Ir 4.87 1.65 0.00; Ir 6.98 -0.08 0.00; Ir 2.76 3.38 0.00; Ir 6.98 8.55 0.00; Ir -1.47 6.83 0.00; Ir 0.64 5.10 0.00"}, "layers": [{"copies": 1, "per_nm²": 0.9, "each_further_copy_eV": {"rev-vdW-DF2": 0.79, "r²SCAN+rVV10": 0.83, "optB88-vdW": 0.83, "RPBE": 1.87, "range": "1.08 eV, 100% of their mean size (0.04 eV without RPBE)", "signs": "agree"}, "in_rev-vdW-DF2": {"copies_by_their_bonds": {"C to 1 Ir (×2); C to 2 Ir": 1}, "bonds_to_the_slab_Å": {"C–Ir": "2.11 to 2.49"}, "mean_bader_charge_e": -0.07, "work_function_eV": 4.86, "largest_move_of_a_slab_atom_Å": 0.07, "structure_Å": "C 9.59 7.56 1.97; C 8.18 7.86 2.10; C 7.61 9.18 1.97"}}, {"copies": 2, "per_nm²": 1.8, "each_further_copy_eV": {"rev-vdW-DF2": 0.89, "r²SCAN+rVV10": 0.93, "optB88-vdW": 0.93, "RPBE": 1.98, "range": "1.09 eV, 92% of their mean size (0.04 eV without RPBE)", "signs": "agree"}, "mean_of_all_copies_eV": {"rev-vdW-DF2": 0.84, "r²SCAN+rVV10": 0.88, "optB88-vdW": 0.88, "RPBE": 1.93}, "in_rev-vdW-DF2": {"copies_by_their_bonds": {"C to 1 Ir (×2); C to 2 Ir": 2}, "bonds_to_the_slab_Å": {"C–Ir": "2.11 to 2.49"}, "to_the_nearest_other_copy_Å": "5.62", "mean_bader_charge_e": -0.11, "work_function_eV": 4.35, "largest_move_of_a_slab_atom_Å": 0.07, "structure_Å": "C 5.51 2.30 1.96; C 6.10 0.98 2.09; C 7.51 0.69 1.96; C -0.83 7.47 1.96; C -0.25 6.15 2.09; C 1.16 5.86 1.96"}}, {"copies": 3, "per_nm²": 2.7, "each_further_copy_eV": {"rev-vdW-DF2": 1.18, "r²SCAN+rVV10": 1.31, "optB88-vdW": 1.2, "RPBE": 2.44, "range": "1.26 eV, 82% of their mean size (0.13 eV without RPBE)", "signs": "agree"}, "mean_of_all_copies_eV": {"rev-vdW-DF2": 0.95, "r²SCAN+rVV10": 1.03, "optB88-vdW": 0.98, "RPBE": 2.1}, "in_rev-vdW-DF2": {"copies_by_their_bonds": {"C to 1 Ir (×3)": 3}, "bonds_to_the_slab_Å": {"C–Ir": "2.10 to 2.21"}, "to_the_nearest_other_copy_Å": "3.46", "mean_bader_charge_e": -0.16, "work_function_eV": 4.35, "largest_move_of_a_slab_atom_Å": 0.09, "structure_Å": "C -1.63 6.54 2.21; C -0.30 7.00 1.96; C 0.82 6.05 1.91; C 4.71 9.99 2.20; C 6.04 10.46 1.96; C 7.17 9.51 1.90; C 2.61 3.10 2.21; C 3.94 3.55 1.96; C 5.06 2.60 1.90"}}, {"copies": 4, "per_nm²": 3.7, "each_further_copy_eV": {"rev-vdW-DF2": 2.25, "r²SCAN+rVV10": 2.36, "optB88-vdW": 2.25, "RPBE": 3.9, "range": "1.65 eV, 61% of their mean size (0.11 eV without RPBE)", "signs": "agree"}, "mean_of_all_copies_eV": {"rev-vdW-DF2": 1.28, "r²SCAN+rVV10": 1.36, "optB88-vdW": 1.3, "RPBE": 2.55}, "in_rev-vdW-DF2": {"copies_by_their_bonds": {"C to 1 Ir (×3)": 4}, "bonds_to_the_slab_Å": {"C–Ir": "2.09 to 2.43"}, "to_the_nearest_other_copy_Å": "3.36 to 3.45", "mean_bader_charge_e": -0.17, "work_function_eV": 4.09, "largest_move_of_a_slab_atom_Å": 0.16, "structure_Å": "C 6.40 7.91 2.10; C 7.76 8.33 2.15; C 8.86 7.34 2.10; C 0.50 4.82 2.22; C 1.83 5.26 1.98; C 2.96 4.32 1.92; C 7.79 0.91 1.83; C 6.40 1.21 2.07; C 5.79 2.50 1.85; C -0.34 10.62 1.41; C 1.05 10.42 1.58; C 1.77 9.16 1.36"}}, {"copies": 5, "per_nm²": 4.6, "each_further_copy_eV": {"rev-vdW-DF2": 3.2, "r²SCAN+rVV10": 3.33, "optB88-vdW": 3.22, "RPBE": 5.1, "range": "1.90 eV, 51% of their mean size (0.13 eV without RPBE)", "signs": "agree"}, "mean_of_all_copies_eV": {"rev-vdW-DF2": 1.66, "r²SCAN+rVV10": 1.75, "optB88-vdW": 1.69, "RPBE": 3.06}, "in_rev-vdW-DF2": {"copies_by_their_bonds": {"C to 1 Ir (×3)": 5}, "bonds_to_the_slab_Å": {"C–Ir": "2.10 to 2.46"}, "to_the_nearest_other_copy_Å": "3.13 to 3.30", "mean_bader_charge_e": -0.19, "work_function_eV": 3.96, "largest_move_of_a_slab_atom_Å": 0.21, "structure_Å": "C 0.75 5.72 2.12; C -0.64 6.16 2.20; C -1.05 7.52 2.15; C 5.34 2.64 1.91; C 3.99 3.15 2.11; C 3.67 4.51 1.81; C 5.35 10.20 2.10; C 6.47 9.23 2.17; C 6.23 7.83 2.05; C 8.42 3.41 1.25; C 9.77 3.01 1.56; C 10.31 1.72 1.35; C 0.37 10.55 1.36; C 1.71 9.98 1.55; C 2.08 8.63 1.34"}}, {"copies": 6, "per_nm²": 5.5, "each_further_copy_eV": {"rev-vdW-DF2": 3.53, "r²SCAN+rVV10": 3.65, "optB88-vdW": 3.59, "RPBE": 5.65, "range": "2.12 eV, 52% of their mean size (0.12 eV without RPBE)", "signs": "agree"}, "mean_of_all_copies_eV": {"rev-vdW-DF2": 1.97, "r²SCAN+rVV10": 2.07, "optB88-vdW": 2.0, "RPBE": 3.49}, "in_rev-vdW-DF2": {"copies_by_their_bonds": {"C to 1 Ir (×3)": 6}, "bonds_to_the_slab_Å": {"C–Ir": "2.11 to 2.27"}, "to_the_nearest_other_copy_Å": "3.14", "mean_bader_charge_e": -0.2, "work_function_eV": 4.02, "largest_move_of_a_slab_atom_Å": 0.23, "structure_Å": "C -1.00 6.80 2.14; C -0.04 5.70 2.21; C 1.36 5.91 2.10; C 5.34 10.25 2.14; C 6.31 9.15 2.21; C 7.70 9.36 2.10; C 3.23 3.34 2.14; C 4.19 2.25 2.21; C 5.58 2.46 2.10; C 6.62 5.83 1.63; C 5.30 5.71 1.17; C 4.32 6.79 1.19; C 2.39 9.28 1.63; C 1.07 9.16 1.17; C 0.10 10.25 1.19; C 10.85 2.38 1.63; C 9.53 2.26 1.17; C 8.55 3.34 1.19"}}, {"copies": 7, "per_nm²": 6.4, "each_further_copy_eV": {"rev-vdW-DF2": 5.26, "r²SCAN+rVV10": 5.66, "optB88-vdW": 5.23, "RPBE": 6.37, "range": "1.14 eV, 20% of their mean size (0.43 eV without RPBE)", "signs": "agree"}, "mean_of_all_copies_eV": {"rev-vdW-DF2": 2.44, "r²SCAN+rVV10": 2.58, "optB88-vdW": 2.46, "RPBE": 3.9}, "in_rev-vdW-DF2": {"copies_by_their_bonds": {"C to 1 Ir (×3)": 4, "C to 1 Ir": 2, "C to 1 Ir (×3); H to 1 Ir": 1}, "bonds_to_the_slab_Å": {"C–Ir": "2.08 to 2.30", "H–Ir": "1.78"}, "to_the_nearest_other_copy_Å": "2.97 to 3.11", "mean_bader_charge_e": -0.21, "work_function_eV": 4.3, "largest_move_of_a_slab_atom_Å": 0.26, "structure_Å": "C 2.54 5.02 4.38; C 3.08 4.41 3.31; C 2.39 3.46 2.39; C 10.21 1.78 1.05; C 8.78 1.99 0.77; C 8.40 3.37 1.11; C 5.82 5.27 1.11; C 4.42 5.48 0.72; C 3.85 6.77 1.08; C 4.98 9.52 2.12; C 6.18 8.66 2.14; C 7.46 9.27 2.15; C 1.63 8.96 1.20; C 0.34 9.63 1.17; C 0.23 10.94 1.65; C -1.98 6.37 2.18; C -0.61 6.73 2.15; C 0.43 5.70 2.07; C 5.33 1.84 2.31; C 6.49 2.31 3.12; C 6.44 3.21 4.11"}}, {"copies": 8, "per_nm²": 7.3, "each_further_copy_eV": {"rev-vdW-DF2": 5.7, "r²SCAN+rVV10": 6.37, "optB88-vdW": 5.14, "RPBE": 5.78, "range": "1.23 eV, 21% of their mean size (1.23 eV without RPBE)", "signs": "agree"}, "mean_of_all_copies_eV": {"rev-vdW-DF2": 2.85, "r²SCAN+rVV10": 3.06, "optB88-vdW": 2.8, "RPBE": 4.14}, "in_rev-vdW-DF2": {"copies_by_their_bonds": {"C to 1 Ir": 5, "C to 1 Ir (×3)": 2, "C to 2 Ir; H to 1 Ir": 1}, "bonds_to_the_slab_Å": {"C–Ir": "2.12 to 2.32", "H–Ir": "1.83"}, "to_the_nearest_other_copy_Å": "2.73 to 3.04", "mean_bader_charge_e": -0.14, "work_function_eV": 4.35, "largest_move_of_a_slab_atom_Å": 0.39, "structure_Å": "C 2.81 3.89 2.25; C 1.88 3.48 3.32; C 1.33 4.30 4.24; C 4.92 6.81 3.70; C 4.86 6.44 2.40; C 4.05 7.11 1.38; C -2.65 6.20 2.17; C -1.98 5.59 3.35; C -2.21 5.95 4.63; C 5.78 2.90 1.65; C 6.16 2.40 2.97; C 5.86 3.00 4.14; C 8.74 3.18 1.18; C 10.15 2.90 1.42; C 10.74 1.62 1.31; C 7.31 9.77 4.00; C 6.71 10.28 2.91; C 6.04 9.47 1.87; C 3.84 0.87 1.98; C 4.30 -0.37 2.62; C 4.65 -0.49 3.91; C 1.11 6.75 1.52; C -0.14 7.26 2.03; C -0.80 8.46 1.66"}}], "denser_layers": "The search stopped once further copies bound over 3.5 eV more weakly than a lone one on PET-MAD. Beyond 6 in the cell further copies bind over 3.5 eV more weakly than a lone one in rev-vdW-DF2, so those rows are forced packings. A real layer may saturate well before that.", "whether_the_methods_agree_on_further_copies": {"margin_eV": 0.05, "on_each_member's_sign": {"agree": 8, "disagree": 0}, "on_each_pair's_order": {"agree": 27, "disagree": 1}}, "run_times": ["a search for a fragment's layers with the learned potential PET-MAD (136 atoms): 4,141 s on 16 vCPUs (AMD EPYC).", "anneals by molecular dynamics, and relaxations with a learned potential, and not DFT, 8 runs (80 to 136 atoms): 56 to 92 s each on one shared H100.", "relaxations with a learned potential, and not DFT, 8 runs (80 to 136 atoms): 1 to 2 s each on one shared H100.", "rev-vdW-DF2 relaxation of a slab in our DFT code, 32 runs (72 to 136 atoms): 37 to 567 s each on 16 vCPUs (AMD EPYC, Intel Xeon).", "rev-vdW-DF2 single point on a slab in our DFT code, with a search for lower electronic states, 10 runs (72 to 136 atoms): 43 to 779 s each on 16 vCPUs (AMD EPYC).", "r²SCAN+rVV10 single point on a slab in our DFT code, with a search for lower electronic states, 9 runs (72 to 136 atoms): 240 to 423 s each on 16 vCPUs (AMD EPYC).", "optB88-vdW single point on a slab in our DFT code, with a search for lower electronic states, 9 runs (72 to 136 atoms): 55 to 142 s each on 16 vCPUs (AMD EPYC).", "RPBE single point on a slab in our DFT code, with a search for lower electronic states, 9 runs (72 to 136 atoms): 48 to 114 s each on 16 vCPUs (AMD EPYC)."]}